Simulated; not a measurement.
{"formula": "VRu3P2", "space_group": "Pmc2_1", "property": "magnetocrystalline anisotropy and orbital moments", "method": {"name": "r²SCAN with spin–orbit coupling, in the projected form, by second variation, summed by tetrahedra, without the spins' canting", "program": "dft", "known_error": "On 20 ferromagnetic metals in our tests, given their measured structures and orders, it had the measured easy direction for 16 and the anisotropy constant within a factor of two for 10, but another order can reverse its sign. r²SCAN has no unique form for spins that can tilt. On 60 random magnets with small cells, in the DFT code but with smearing, older PAW data and coarser k-meshes, the spin–orbit part in its multicollinear form, which we trust less, differed from the projected form's by a median of 21%, and had the other sign for 6."}, "notes": ["In the calculated order, spins are opposed in all of the V–V pairs at 3.27 Å and in none at 3.79 Å. The real crystal's pattern can be another.", "The anisotropy is for 0 K, and includes the dipolar energy. We haven't tested the orbital moments against measurements.", "An element's sites are numbered as they come in the structure.", "The remaining notes are on the crystal's structure and ground state.", "r²SCAN can give a metal moments that are too large, or that the real one lacks, and can choose the wrong order."], "values": {"anisotropy_constant_MJ_per_m3": 0.12, "anisotropy_energy_meV_per_magnetic_atom": 0.057, "easy_axis": "a", "hard_axis": "b", "direction_is_clear_of_the_k_point_error": false, "orbital_moments_μB": {"spins along a": {"V": 0.007, "Ru3": 0.009}, "spins along c": {"V": 0.004, "Ru3": 0.013}}}, "structure": {"cell": {"a": 3.795, "b": 6.778, "c": 6.113}, "sites": [["V", "2a", 0, 0.0857, 0], ["Ru", "2a", 0, 0.3188, 0.3756], ["Ru", "2b", 0.5, 0.1878, 0.6694], ["Ru", "2b", 0.5, 0.4057, 0.0533], ["P", "2a", 0, 0.3684, 0.7546], ["P", "2b", 0.5, 0.1324, 0.2863]], "relaxed_in": "r²SCAN", "starting_structure": "a calculated one from the Alexandria database"}, "ground_state": {"method": "r²SCAN", "program": "dft", "energy_above_hull_meV_per_atom": 0, "magnetic_order": "antiferromagnetic"}, "notes_on_the_results": {"notes": ["Spin–orbit coupling is added to the collinear state by second variation. In r²SCAN the spin moments within atomic spheres are V ±1.40, Ru3 ±0.20 μB.", "The easiest direction comes out as a. Spins along c cost 0.057 meV per magnetic atom more, and along b, the hardest, 0.159. The barrier between the first two is K = 0.115 MJ/m³, to within about 0.067 from the k-points and how they are summed. K is too near its error, so which direction is easier isn't settled.", "In meV per magnetic atom, the energy along c less that along a is made of +0.065 from spin–orbit coupling in second variation with smearing, −0.020 from removing the smearing and +0.012 from the dipolar fields between the atoms (without a sample's shape). Half the change in each element's spin–orbit energy is V −0.040, Ru +0.113, P +0.001. That splits what two elements cause together equally between them, and would add up to the first part if second order were exact.", "Orbital moments are means over a site's atoms, projected on orthogonalised (Löwdin) atomic orbitals, in second variation, and positive where parallel to the atom's spin.", "The dipolar part is summed over the spin density of the run without spin–orbit coupling. It leaves out each atom's field on itself, taking an atom to be all the points that lie nearest to it. With touching spheres as the atoms, it would be +0.013 meV per magnetic atom, in place of +0.012.", "In its projected form, r²SCAN sees the spin density only along the direction that is being tested, so a tilt of the spins away from that direction has no exchange field. Symmetry lets the spins cant when they lie along some of these directions. The projected form leaves out the energy of that canting, which can exceed the whole anisotropy, and reverse its sign.", "The finest k-mesh has 2,048 points. The directions' energies are summed on it by tetrahedra, which have no smearing but converge more slowly with the k-mesh. The density, the spin and orbital moments and the elements' shares have a Gaussian smearing of 0.1 eV. The PAW data and the cutoff, of 495 eV, are the defaults of the DFT code."]}, "run_times": {"this_property": ["r²SCAN single point (12 atoms, 256 k-points, spin-polarised): 2.2 min on 8 vCPUs (Intel Xeon).", "NumPy and SciPy, dipolar sum over the spin density: 10 s on 8 vCPUs (Intel Xeon).", "r²SCAN single point with force-theorem magnetic anisotropy, continued from the converged state (12 atoms, 256 k-points, 2,048-point k-mesh for the non-self-consistent bands, spin-polarised): 13 min on 8 vCPUs (Intel Xeon).", "Together these used 2.1 vCPU-hours."]}}